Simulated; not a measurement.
{"formula": "NaLiReBr6", "space_group": "P-31c", "property": "magnetic ordering temperature, exchange couplings and magnons", "method": {"name": "r²SCAN+rVV10 fit to collinear orders' energies, with a classical Monte Carlo", "program": "The DFT code and UppASD 6.0.2", "known_error": "On insulators in our tests, it came within a quarter of the measured ordering temperature for 8 of 17, and was mostly too high."}, "notes": ["These values belong to the calculated collinear order, which may well not be the real one, and another order would have others.", "The couplings are from the energies of collinear orders, with the relaxed crystal held. 9 runs were made, in cells of up to 36 atoms. The k-meshes have 12 to 32 points.", "The model leaves out anisotropy, which can hold a collinear order against a small gain.", "The Curie–Weiss temperature is much rougher than an ordering temperature, and can have the wrong sign where couplings compete.", "A coupling's neighbours are the number of such pairs that an atom of its first site has, on average.", "With the same couplings, quantum spins S would have mean-field and Curie–Weiss temperatures (S + 1)/S times as large as these classical ones.", "The values leave out spin–orbit coupling.", "The remaining notes are on the crystal's structure and ground state.", "Without a U, the gap in r²SCAN+rVV10 of a compound with moments on an open d shell can be several times too narrow.", "With spin–orbit coupling a gap in r²SCAN+rVV10 is usually too narrow, so it needn't be nearer the real one than the gap without.", "The magnetic orders were compared without spin–orbit coupling, which is strong on Re, and can change which is lowest.", "r²SCAN+rVV10 can choose the wrong magnetic order, or give one to a crystal that really has none."], "caution": "Some of these results are doubtful; see the notes after them.", "structure": {"cell": {"a": 6.684, "c": 12.546}, "sites": [["Na", "2b", 0, 0, 0], ["Li", "2c", "1/3", "2/3", 0.25], ["Re", "2d", "2/3", "1/3", 0.25], ["Br", "12i", 0.0182, 0.3677, 0.6338]], "relaxed_in": "r²SCAN+rVV10", "starting_structure": "a calculated one from the Alexandria database"}, "values": {"neel_temperature_K": null, "mean_field_temperature_K": null, "curie_weiss_temperature_K": -57, "model_keeps_the_order": false, "magnon_bandwidth_meV": null, "mean_spins_with_what_they_induce_μB": {"Re": 3.0}, "chief_couplings": [{"pair": "Re–Re", "distance_Å": 6.68, "neighbours": 6, "spins": "67% opposed", "J_meV": -1.58}, {"pair": "Re–Re", "distance_Å": 7.37, "neighbours": 6, "spins": "67% opposed", "J_meV": -0.87}]}, "ground_state": {"method": "r²SCAN+rVV10", "program": "dft", "energy_above_hull_meV_per_atom": 20, "magnetic_order": "antiferromagnetic"}, "notes_on_the_results": {"notes": ["They are fitted to E = −Σ J e·e over pairs of unit vectors, so a positive J favours parallel spins. There are 2 couplings, out to 7.4 Å, which take in those of longer bonds. The fit misses the energies by 0.02 meV per spin, where those energies span 9.8 meV per spin.", "All of one atom's couplings add up to: Re +4.92 meV. In such a sum each counts as positive where it favours this order. In the model, parallel spins lie 9.8 meV per spin above this order, with the structure held.", "Cooled in UppASD, the model ends in a spiral or canted state, 0.16 meV per spin below this order. That gain is 6.1% of the cooled state's energy. In that state the Re–Re pairs at 6.68 Å that are parallel in this order have a mean cosine of −0.81, and the Re–Re pairs at 6.68 Å that are opposed in this order have a mean cosine of −0.28.", "In a classical Monte Carlo (UppASD) the cooled state orders at 6.4 K, against 20 K in mean field. Since that state isn't the collinear order that was calculated, neither of its temperatures is given as a value. In one direction the order has next to no stiffness, so the Monte Carlo's figure depends much on the shape of the sample that was simulated, and isn't given as a value.", "The remaining notes are on the crystal's structure and ground state.", "The ground state's band edges weren't searched for again with spin–orbit coupling, so its gap with that may be too wide."]}, "run_times": {"this_property": ["r²SCAN+rVV10 single point, 7 runs (36 atoms, spin-polarised): from 8 s (16 k-points) to 23 s (12 k-points) on 16 vCPUs (Intel Xeon), summing to 1.9 min.", "r²SCAN+rVV10 single point, 2 runs (18 atoms, 32 k-points, spin-polarised): 25 to 32 s each on 4 vCPUs (Intel Xeon).", "UppASD, classical Heisenberg Monte Carlo temperature scan with the model's ground state (4 spins and 24 couplings per cell, supercells of some thousands of spins): 42 s on 16 vCPUs (Intel Xeon).", "Together these used 45 vCPU-minutes."]}}